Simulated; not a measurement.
{"material": "amorphous SiO₂/largely crystalline HfO₂ with an oxide layer of 75% Y and 25% Ga", "family": "dipole layers between amorphous silica and largely crystalline hafnia", "design": {"dopant": "Ga", "codopant": "Y", "share": 75}, "added_cations_1e14_per_cm2": {"Ga": 1.81, "Y": 5.44}, "method": "Learned potentials made this structure. NEP89 quenched the two films, and PET-MAD relaxed them, and then, with every mass set to 25 u, melted the middle of the stack at 5000 K, held it at 3200 K for 4.5 ps, cooled it to 1400 K in 9 ps and then to 100 K, and relaxed it. r²SCAN at 500 eV (PAW, Γ point, dipole correction) then relaxed it for up to 12 steps, towards 0.12 eV/Å. Atoms tagged 0 stayed where the potentials put them, and those tagged 2 moved as one body. The undoped stacks' and crystalline oxides' values were calculated beforehand in the DFT code, with the same PAW files. A threshold shift is the vacuum step of a blank, which is the same stack with a layer of HfO₂, less this stack's.", "check_against_measurements": "This method missed its check: for six elements, differences between mean shifts were 0.32 V off, where 0.25 was allowed and predicting no change gives 0.44. That supports a large change's direction, and not its size. The other quantities are unchecked. No measured shift was compared for Ga. Measured with Y alone, in other stacks: −0.14 V for 0.1 nm of its oxide, and −0.22 V for 0.7 nm (Zheng et al., IEEE Transactions on Electron Devices, 2022).", "limits": "There is no silicon channel, gate metal or fixed charge, and the layer was put at the interface by hand. The potentials have no explicit long-range electrostatics. PET-MAD's energies favour large dipoles more than r²SCAN's do, so it probably exaggerates differences between layers. The slab's free faces can set its gap. The melt's height is fixed by an assumed volume for each oxide, which the added thickness mostly repeats.", "note": "This is one small glass. Its step scatters from glass to glass by 0.6 to 1.2 V, depending on the layer, so only the mean of many is a prediction. A state's shares are as the DFT code divides it among the atoms, and another division would give other shares.", "zero_of_the_shifts": "The blank only adds HfO₂ to HfO₂, which should shift nothing, yet its vacuum step lies 0.26 ± 0.05 V from that of the stack with no layer, for an unknown cause. So the zero of these shifts is unsure by about that much, and those from the blank were mostly more negative than the measured ones. This layer's mean shift is negative from the blank and positive from the stack with no layer, so the calculation doesn't show which way it moves a threshold.", "threshold_shift_of_all_cells_V": {"mean": -0.229, "standard_error": 0.067, "cells": 128, "mean_from_the_stack_with_no_layer": 0.036}, "r2SCAN": {"vacuum_step_hafnia_less_silica_eV": -1.803, "slab_gap_eV": 3.967, "highest_filled_state_shares": {"O": 0.94, "Si": 0.02, "Hf": 0.02, "Y": 0.02, "Ga": 0.0}, "lowest_empty_state_shares": {"O": 0.54, "Si": 0.02, "Hf": 0.15, "Y": 0.21, "Ga": 0.09}, "threshold_shift_V": 0.514, "largest_force_left_eV_per_angstrom": 0.113, "dopants": {"Ga": {"effective_coordination_number": 4.16, "oxygen_bond_angstrom": 1.912, "share_of_its_oxygens_on_Si": 0.11, "share_of_its_oxygens_on_Hf": 0.89}, "Y": {"effective_coordination_number": 5.26, "oxygen_bond_angstrom": 2.253, "share_of_its_oxygens_on_Si": 0.42, "share_of_its_oxygens_on_Hf": 0.62}}, "Si_O_Si_bridges": 43, "oxygens_on_one_Si": 10, "O_O_bonds": 0}, "structure_from_the_learned_potentials": {"cell_angstrom": [10.5, 10.5, 29.0], "elements": "O O O Si O Si Si Si Si O O O Si O O Si O O Si O Si O O Si O Si O Si O Si O O O O O Si O O Si O Si O O O O O O Si O O O O O O O Si O Si Si Si Si O Si O O O O O Si O O O O Hf O Hf Hf O O O O O O O O O Hf Hf O O O Hf O Hf O O O O Hf O Hf O O O Hf O Hf Hf O O O O Hf Hf Hf O Hf Hf O Hf O O O Hf Hf Hf O O O Hf O Hf O O O O O O O O Hf O O O Y O O Ga Y O O Y Y Ga O Y O O O O O O Y O", "tags": "10100111100101111100001100001000111111010101001000010001111010110101010022122122122221112121112222212211211121221221111211112212122111212111122211111111111111111111", "positions_angstrom": [[3.856, 6.455, 12.4], [8.64, 5.703, 7.653], [1.897, 9.74, 9.22], [5.654, 4.928, 6.843], [6.681, 10.021, 8.953], [5.947, 0.968, 9.222], [0.886, 3.659, 12.228], [4.42, 5.66, 11.082], [1.837, 4.946, 9.387], [6.353, 4.644, 8.29], [8.553, 8.902, 7.535], [0.521, 0.221, 11.851], [1.719, 0.686, 8.634], [7.356, 3.606, 12.243], [9.176, 5.7, 12.17], [9.636, 9.932, 11.638], [4.539, 0.563, 9.876], [8.477, 0.117, 12.57], [2.967, 1.622, 6.065], [2.766, 3.223, 5.754], [8.082, 9.222, 9.032], [2.188, 3.916, 8.123], [7.617, 7.973, 9.987], [1.847, 1.036, 11.473], [8.873, 7.211, 5.506], [7.969, 4.474, 8.5], [9.904, 9.843, 5.494], [2.728, 4.519, 6.708], [9.825, 3.15, 12.065], [0.227, 0.651, 6.035], [0.451, 7.987, 6.876], [4.494, 1.259, 5.572], [4.907, 4.119, 11.345], [9.221, 9.909, 10.036], [8.444, 4.397, 10.011], [2.458, 8.271, 9.51], [1.667, 1.613, 9.955], [5.665, 6.546, 10.599], [8.563, 2.838, 6.112], [3.105, 0.051, 11.821], [8.208, 5.837, 6.082], [6.515, 2.138, 10.217], [2.876, 1.287, 7.659], [5.632, 1.861, 12.705], [8.455, 3.114, 7.726], [5.592, 3.574, 5.978], [1.88, 2.386, 12.374], [9.53, 8.482, 6.322], [0.432, 0.506, 7.651], [6.58, 5.996, 6.035], [1.726, 0.815, 5.373], [3.882, 8.514, 10.192], [4.114, 5.325, 6.969], [0.811, 6.047, 8.662], [7.326, 1.817, 5.697], [6.493, 7.823, 11.177], [1.477, 7.62, 10.562], [4.317, 9.869, 10.941], [3.631, 7.301, 13.783], [1.43, 6.865, 7.41], [5.986, 2.933, 11.569], [1.761, 5.754, 6.259], [8.712, 4.307, 11.613], [1.104, 4.462, 10.762], [8.563, 4.352, 5.426], [4.793, 6.884, 14.837], [5.712, 1.647, 7.81], [3.262, 5.532, 9.945], [5.797, 2.002, 6.24], [7.025, 7.51, 12.65], [2.737, 7.598, 8.04], [9.898, 2.016, 5.731], [8.146, 2.787, 21.814], [9.62, 9.786, 23.198], [1.203, 9.883, 18.036], [9.622, 2.786, 23.198], [1.783, 8.036, 22.095], [6.954, 8.067, 19.745], [0.416, 4.534, 23.566], [2.896, 6.286, 21.811], [9.378, 1.126, 19.465], [5.617, 6.288, 21.617], [8.475, 1.037, 23.627], [3.224, 4.536, 23.625], [8.144, 6.289, 21.814], [9.627, 6.344, 17.352], [5.653, 3.015, 19.457], [2.036, 9.583, 15.194], [0.415, 8.037, 23.569], [1.76, 6.076, 18.06], [5.616, 9.786, 21.617], [5.513, 9.596, 19.554], [1.519, 4.372, 19.936], [0.223, 6.134, 19.352], [0.369, 2.785, 21.61], [5.664, 1.036, 23.574], [2.898, 2.786, 21.81], [8.475, 8.038, 23.627], [4.37, 2.785, 23.201], [3.409, 10.181, 16.495], [7.033, 1.037, 22.102], [3.222, 1.037, 23.624], [7.336, 7.819, 15.943], [9.524, 7.78, 19.525], [7.034, 4.537, 22.1], [1.997, 7.156, 13.955], [5.658, 6.36, 19.403], [10.443, 9.64, 19.491], [0.367, 9.785, 21.611], [5.015, 7.272, 17.417], [0.367, 6.287, 21.612], [8.476, 4.539, 23.626], [8.235, 7.731, 17.9], [7.031, 8.038, 22.104], [1.785, 4.534, 22.095], [1.526, 1.123, 19.968], [2.745, 4.202, 18.11], [2.567, 0.878, 18.117], [0.999, 0.826, 15.42], [4.367, 9.786, 23.201], [3.722, 10.194, 19.112], [5.715, 9.286, 11.526], [8.951, 9.665, 17.928], [8.41, 4.386, 17.139], [1.784, 1.037, 22.094], [9.62, 6.287, 23.198], [1.432, 8.022, 19.956], [5.664, 4.536, 23.571], [1.209, 2.566, 17.795], [4.367, 6.285, 23.201], [5.619, 2.785, 21.616], [7.865, 0.922, 18.062], [7.16, 5.971, 18.014], [4.443, 4.791, 18.988], [3.222, 8.036, 23.623], [6.701, 4.588, 20.102], [0.415, 1.037, 23.566], [4.382, 7.875, 19.812], [1.575, 8.056, 16.244], [6.555, 1.045, 19.884], [0.132, 2.713, 19.602], [2.895, 9.786, 21.811], [8.144, 9.787, 21.814], [5.663, 8.036, 23.576], [5.374, 9.169, 15.829], [2.737, 4.491, 16.225], [1.083, 4.749, 13.374], [0.142, 2.27, 16.146], [8.09, 8.684, 13.913], [7.051, 2.904, 18.04], [3.701, 8.958, 14.075], [7.44, 1.59, 13.744], [2.794, 8.122, 18.231], [6.07, 6.284, 16.111], [8.837, 1.936, 16.555], [1.162, 5.779, 15.66], [6.304, 10.1, 17.717], [6.827, 10.324, 14.75], [9.561, 4.338, 19.034], [3.898, 2.418, 18.447], [9.856, 8.54, 12.491], [7.082, 4.808, 15.733], [0.596, 6.685, 12.174], [10.159, 4.064, 15.987]]}, "structure_after_r2SCAN": {"cell_angstrom": [10.5, 10.5, 29.0], "elements": "O O O Si O Si Si Si Si O O O Si O O Si O O Si O Si O O Si O Si O Si O Si O O O O O Si O O Si O Si O O O O O O Si O O O O O O O Si O Si Si Si Si O Si O O O O O Si O O O O Hf O Hf Hf O O O O O O O O O Hf Hf O O O Hf O Hf O O O O Hf O Hf O O O Hf O Hf Hf O O O O Hf Hf Hf O Hf Hf O Hf O O O Hf Hf Hf O O O Hf O Hf O O O O O O O O Hf O O O Y O O Ga Y O O Y Y Ga O Y O O O O O O Y O", "tags": "10100111100101111100001100001000111111010101001000010001111010110101010022122122122221112121112222212211211121221221111211112212122111212111122211111111111111111111", "positions_angstrom": [[3.692, 6.058, 12.152], [8.64, 5.703, 7.653], [1.923, 9.738, 9.212], [5.654, 4.928, 6.843], [6.681, 10.021, 8.953], [5.948, 0.943, 9.206], [0.88, 3.562, 12.1], [4.495, 5.475, 10.881], [1.875, 4.954, 9.34], [6.353, 4.644, 8.29], [8.553, 8.902, 7.535], [0.501, 0.15, 11.876], [1.719, 0.686, 8.634], [7.368, 3.416, 12.277], [9.05, 5.561, 12.259], [9.576, 9.919, 11.717], [4.538, 0.562, 9.88], [8.471, 0.052, 12.758], [2.967, 1.622, 6.065], [2.766, 3.223, 5.754], [8.082, 9.222, 9.032], [2.188, 3.916, 8.123], [7.614, 7.947, 9.966], [1.827, 0.958, 11.481], [8.873, 7.211, 5.506], [7.969, 4.474, 8.5], [9.904, 9.843, 5.494], [2.728, 4.519, 6.708], [9.852, 3.059, 11.856], [0.227, 0.651, 6.035], [0.451, 7.987, 6.876], [4.494, 1.259, 5.572], [5.008, 3.961, 11.147], [9.155, 9.916, 10.112], [8.388, 4.397, 10.026], [2.484, 8.274, 9.501], [1.638, 1.578, 9.976], [5.694, 6.498, 10.609], [8.563, 2.838, 6.112], [3.097, -0.009, 11.818], [8.208, 5.837, 6.082], [6.619, 2.015, 10.219], [2.876, 1.287, 7.659], [5.561, 1.726, 12.664], [8.455, 3.114, 7.726], [5.592, 3.574, 5.978], [1.874, 2.321, 12.365], [9.53, 8.482, 6.322], [0.432, 0.506, 7.651], [6.58, 5.996, 6.035], [1.726, 0.815, 5.373], [3.91, 8.498, 10.181], [4.114, 5.325, 6.969], [0.811, 6.047, 8.662], [7.326, 1.817, 5.697], [6.496, 7.805, 11.161], [1.509, 7.591, 10.53], [4.332, 9.856, 10.937], [3.523, 6.925, 13.47], [1.43, 6.865, 7.41], [6.031, 2.771, 11.55], [1.761, 5.754, 6.259], [8.659, 4.176, 11.616], [1.176, 4.462, 10.719], [8.563, 4.352, 5.426], [4.554, 6.308, 14.56], [5.712, 1.647, 7.81], [3.367, 5.461, 9.729], [5.797, 2.002, 6.24], [6.985, 7.502, 12.659], [2.737, 7.598, 8.04], [9.898, 2.016, 5.731], [7.795, 1.853, 21.449], [9.269, 8.852, 22.833], [0.898, 8.983, 17.694], [9.27, 1.852, 22.833], [1.431, 7.102, 21.73], [6.636, 7.135, 19.422], [0.064, 3.6, 23.201], [2.544, 5.352, 21.446], [9.024, 0.242, 19.032], [5.265, 5.354, 21.252], [8.123, 0.103, 23.262], [2.872, 3.602, 23.26], [7.793, 5.355, 21.45], [9.356, 5.498, 17.05], [5.335, 2.082, 19.078], [1.824, 8.79, 14.873], [0.064, 7.102, 23.204], [1.479, 5.209, 17.744], [5.264, 8.852, 21.252], [5.164, 8.669, 19.225], [1.171, 3.468, 19.582], [-0.074, 5.291, 19.008], [0.018, 1.851, 21.245], [5.312, 0.101, 23.209], [2.546, 1.852, 21.445], [8.124, 7.104, 23.262], [4.018, 1.851, 22.836], [3.16, 9.23, 16.286], [6.682, 0.103, 21.737], [2.871, 0.103, 23.259], [7.109, 7.054, 15.636], [9.207, 6.938, 19.2], [6.683, 3.603, 21.736], [1.882, 7.068, 13.584], [5.351, 5.423, 19.013], [10.123, 8.797, 19.116], [0.015, 8.851, 21.246], [4.787, 6.332, 17.095], [0.016, 5.352, 21.247], [8.125, 3.604, 23.261], [7.914, 6.87, 17.611], [6.68, 7.103, 21.739], [1.434, 3.6, 21.73], [1.146, 0.194, 19.609], [2.426, 3.306, 17.768], [2.256, -0.023, 17.782], [0.799, 0.013, 15.186], [4.015, 8.851, 22.836], [3.385, 9.334, 18.861], [5.741, 9.276, 11.498], [8.673, 8.789, 17.481], [8.137, 3.509, 16.807], [1.432, 0.102, 21.73], [9.269, 5.352, 22.833], [1.111, 7.104, 19.593], [5.313, 3.601, 23.206], [0.898, 1.693, 17.464], [4.016, 5.35, 22.836], [5.268, 1.851, 21.252], [7.524, 0.027, 17.613], [6.906, 5.063, 17.649], [4.138, 3.863, 18.626], [2.871, 7.102, 23.258], [6.391, 3.641, 19.725], [0.064, 0.103, 23.201], [4.065, 6.943, 19.433], [1.261, 7.242, 15.918], [6.255, 0.141, 19.509], [-0.216, 1.817, 19.237], [2.543, 8.852, 21.446], [7.792, 8.853, 21.449], [5.312, 7.102, 23.211], [5.213, 8.447, 15.517], [2.376, 3.621, 15.902], [0.978, 4.647, 13.259], [-0.09, 1.493, 15.794], [8.147, 8.476, 14.002], [6.691, 1.982, 17.609], [3.726, 8.54, 13.805], [7.185, 1.366, 13.966], [2.501, 7.255, 17.868], [5.854, 5.49, 15.713], [8.58, 1.219, 16.203], [0.829, 5.032, 15.436], [6.014, 9.134, 17.454], [6.752, 9.949, 14.933], [9.227, 3.435, 18.661], [3.581, 1.514, 18.065], [9.811, 8.461, 12.471], [6.8, 3.921, 15.349], [0.432, 6.582, 11.972], [9.882, 3.268, 15.603]]}, "run_times": ["melt and quench of 2 cells with the learned potential PET-MAD, 64 runs (164 atoms): 2,831 to 5,038 s each on 4 vCPUs (AMD EPYC, Intel Xeon).", "r²SCAN relaxation, 128 runs (164 atoms): 103 to 878 s each on 16 vCPUs (AMD EPYC, Intel Xeon).", "HSE06 single point, 4 runs (164 atoms): 434 to 702 s each on 16 vCPUs (AMD EPYC, Intel Xeon)."]}